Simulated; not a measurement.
{"film": "amorphous In–Ga–Zn oxide (In:Ga:Zn = 2:1:3)", "defect": "one added H", "method": "Plane-wave PAW DFT in VASP 6.6.1, with the potentials In_d, Ga_d_GW, Zn, O and H, at 450 eV, in a periodic amorphous cell of about 72 metal atoms, made self-consistent at the one k-point (¼, ¼, ¼). Each run begins with a rough one in PBEsol, which in a charged cell gives a BRMIX warning, as it starts from neutral atoms. Every run is a single point at a structure that r²SCAN relaxed in our DFT code, in a cell that a learned potential had quenched. A defect's structure is a minimum from a search about one site. It needn't be the lowest there, nor its charge the stable one. The cell has one defect for about 100 O, and a uniform background cancels any charge. Its O are matched to the perfect film's by the least movement, which also names any vacant site, and a distance from the defect is from the nearest of that site and its H. r²SCAN and LAK are meta-GGAs, and HSE06 is a screened hybrid. A quadrupole coupling, as NMR sees it, is C_Q = eQV_zz/h, where V_zz is the largest principal value in size of the electric field gradient at the nucleus, with the atoms at rest and no spin. η is that tensor's asymmetry, from 0 to 1, and near 1 the sign of C_Q means little. Q is 2.85783 for ²H, −25.58 for ¹⁷O, 772 for ¹¹⁵In, 107 for ⁷¹Ga and 122 for ⁶⁷Zn, in mb (Pyykkö, Mol. Phys. 116, 1328, 2018), the last good to 8%. The cores are frozen, so their polarisation is left out. The atoms described are any H, any hydroxyl's O, the nearest metal to any H on metal and, where electrons are trapped, the nearby metal or pair of metals whose spheres gain most s electrons in r²SCAN. Beside an H, those must also match the metals that hold the electrons in our DFT code. If that leaves no O or no metal, the most changed one is added, which is that within 4 Å whose 1s level the defect moves most, up or down. In, Ga and Zn count as bonded to O within 2.65, 2.35 and 2.5 Å, and to H within 2.45, 2.2 and 2.25, and H to O within 1.3.", "film's_making": "The film is modelled by 7 cubic, periodic and stoichiometric cells of 162 atoms, with no surface and no hydrogen of their own. A learned potential cooled each from a melt, at 10 K/ps from 1,900 to 700 K, at no pressure. 3 more of this film's cells were dropped for beginning to crystallise. r²SCAN relaxed the cells to zero pressure, though a cube keeps a shear stress of about 1 GPa, and aged them: it put a vacancy (neutral, and +2) or a proton at each O, or a hydride beside each metal atom, relaxed, undid that and relaxed again, and kept any form that was over 0.04 eV lower with no O–O or metal–metal bond. A wider search can still find lower ones. A sputtered or ALD film isn't made so, and its structure may differ.", "known_errors": "Against PySCF's r²SCAN with all electrons in 11 small molecules, the gradients at In, Ga and Zn were on average 10 to 12% too small with the usual potentials, and 2 to 4% with semicore ones, which free the next s and p shells. With either they were about 4% too small at O, and 3% too large at H. In four cells of amorphous InGaZnO₄, semicore potentials raised In's by 10%, Ga's by 9% and Zn's by 4%. No value here is corrected for that. In five defects' cells with the usual potentials, a cutoff of 600 eV or four k-points moved an element's in r²SCAN by under 1% on average. No larger cell was tried, and no second code has repeated a film.", "lab_check": "Against seven measured couplings of Zn, Ga and O in crystalline oxides and hydroxides, r²SCAN's median miss was 20%, which misses our bar of 15%, LAK's 20% and HSE06's 18%. r²SCAN's were 20 to 26% too small at three Ga, 43% at the one Zn, and up to 17% too large at three O. With semicore potentials, which we tried afterwards, its median miss was 18%. We found none at In or H, or in a film.", "series": "Quadrupole couplings: added H atoms in amorphous In–Ga–Zn oxide (In:Ga:Zn = 2:1:3)", "cell": {"name": "cell 4, site 117", "atoms_with_no_defect": "In24 Ga12 Zn36 O90", "side_Å": 12.63, "film's_density_g/cm³": 6.06}, "charge": "−1", "hydrogen_is": "a hydroxyl", "atoms_within_4_Å_of_the_defect_or_described_below,_by_their_numbers_in_this_cell,_xyz_in_Å": "H 162: 0.00 0.00 0.00; O 117: 0.32 0.32 0.89; O 118: -1.09 0.04 -1.25; Zn 71: 0.99 2.08 0.01; Zn 39: -1.24 -0.08 1.97; Zn 49: -1.61 -1.72 -0.79; Zn 65: -2.08 1.45 -0.41; Zn 52: -0.05 0.59 -2.76; O 141: 2.14 -1.79 0.43; Zn 48: 1.51 -1.17 2.10; O 106: 1.28 1.79 -1.97; O 100: -2.18 -1.82 1.10; O 88: -0.73 2.99 0.09; O 157: -0.44 -3.29 -0.52; O 96: -0.07 -1.26 3.15; O 134: 2.80 1.85 0.72; Ga 29: 1.38 -3.12 -0.56; In 23: 3.51 -0.14 0.14; O 130: -0.43 1.93 3.22; Zn 69: -1.17 -2.91 2.33; O 114: 1.78 -2.70 -2.30; In 17: -3.90 1.26 1.70", "about_this_form": ["A wider search in r²SCAN has since found a lower form at this site and charge.", "Its H is bonded as at charge +1, and metals nearby trap the two further electrons. Except in Ga-rich films with no In, such forms nearly always lie over their site's form at +1 in HSE06, even with the Fermi level at the conduction edge.", "The film doesn't go back once this defect is undone, so its changes include a lasting rearrangement."], "nuclei": [{"nucleus": "²H of atom 162", "is": "a hydroxyl's H", "neighbours_(and_how_many_O_each_metal_has)": "nearest O at 0.996 and 1.66 Å; its O has Zn at 1.94 Å (4 O), Zn at 2.08 Å (4 O), Zn at 2.26 Å (5 O)", "C_Q_MHz": {"r²SCAN": 0.204, "LAK": 0.202, "HSE06": 0.205}, "η": {"r²SCAN": 0.1, "LAK": 0.1, "HSE06": 0.1}}, {"nucleus": "¹⁷O of atom 117", "is": "a hydroxyl's O", "neighbours_(and_how_many_O_each_metal_has)": "Zn at 1.94 Å (4 O), Zn at 2.08 Å (4 O), Zn at 2.26 Å (5 O); H at 0.996 Å", "from_the_defect_Å": 1.0, "in_the_perfect_film": "Zn at 1.94 Å (4 O), Zn at 1.97 Å (4 O), In at 2.12 Å (5 O), In at 2.27 Å (6 O)", "moved_from_there_Å": 2.85, "in_the_perfect_film_in_r²SCAN": {"C_Q_MHz": -2.52, "η": 0.98}, "C_Q_MHz": {"r²SCAN": 3.99, "LAK": -4.29, "HSE06": 4.0}, "η": {"r²SCAN": 0.96, "LAK": 0.91, "HSE06": 0.97}}, {"nucleus": "¹¹⁵In of atom 17", "is": "a metal with a share of the trapped electrons", "neighbours": "O at 2.18, 2.20, 2.27 and 2.34 Å; nearest metal Zn at 2.80 Å", "from_the_defect_Å": 4.44, "in_the_perfect_film": "O at 2.11, 2.12, 2.12, 2.15 and 2.25 Å; nearest metal Zn at 3.01 Å", "moved_from_there_Å": 0.47, "s_electrons_gained_in_r²SCAN": 0.14, "in_the_perfect_film_in_r²SCAN": {"C_Q_MHz": 208, "η": 0.6}, "C_Q_MHz": {"r²SCAN": -201, "LAK": -215, "HSE06": -219}, "η": {"r²SCAN": 0.28, "LAK": 0.25, "HSE06": 0.26}}], "other_atoms_within_4_Å": {"columns": "the atom (and its neighbours), its distance from the defect in Å, C_Q in MHz in the perfect film in r²SCAN, the same here in r²SCAN, LAK and HSE06, and η here in r²SCAN", "rows": ["O 118 (Zn3, was Zn4) 1.66 -1.43 3.67 3.45 3.81 0.05", "Zn 71 (4 O) 2.31 -23.2 -22.6 -23.0 -23.3 0.75", "Zn 39 (4 O) 2.33 -21.2 -29.0 -29.4 -30.3 0.25", "Zn 49 (4 O) 2.48 -18.8 17.4 17.6 17.7 0.92", "Zn 65 (3 O, was 4 O) 2.57 -20.5 14.8 15.3 15.4 0.73", "Zn 52 (4 O) 2.82 28.6 23.4 23.9 24.1 0.27", "O 141 (In2GaZn, was InGaZn) 2.82 3.97 -4.22 -4.03 -4.39 0.63", "Zn 48 (5 O, was 4 O) 2.84 20.0 -24.4 -24.8 -25.4 0.41", "O 106 (InZn3, was InZn2) 2.96 3.44 2.41 2.25 2.52 0.83", "O 100 (Zn4) 3.04 2.81 2.93 2.79 3.04 0.34", "O 88 (InZn3) 3.08 -2.11 1.29 1.20 1.42 0.50", "O 157 (Ga2Zn) 3.36 4.74 4.91 4.58 5.09 0.42", "O 96 (InZn4) 3.39 1.11 3.38 3.28 3.45 0.32", "O 134 (InGaZn2) 3.44 2.71 2.26 2.13 2.39 0.57", "Ga 29 (4 O) 3.46 5.2 7.3 7.4 7.7 0.59", "In 23 (5 O) 3.51 265 212 209 222 0.29", "O 130 (In3Zn) 3.78 -1.97 -2.31 -2.19 -2.36 0.61", "Zn 69 (4 O) 3.90 22.1 20.5 20.9 20.9 0.64", "O 114 (InGa2) 3.97 4.52 4.33 4.02 4.51 0.22"]}, "run_times": ["r²SCAN ground state, with core levels and field gradients, in VASP, 2 runs (162 to 163 atoms): 672 to 679 s each on 16 vCPUs (AMD EPYC, Intel Xeon).", "LAK ground state, with core levels and field gradients, in VASP (163 atoms): 907 s on 16 vCPUs (AMD EPYC).", "HSE06 ground state, with core levels and field gradients, in VASP (163 atoms): 3,760 s on 16 vCPUs (AMD EPYC)."]}